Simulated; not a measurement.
{"formula": "Cd2SeS", "space_group": "I-42d", "property": "surface energy and band edges", "of": {"face": "(1 0 2)", "termination": "Cd2SeS, with Cd2SeS at 2.11 Å beneath it as cut"}, "method": {"name": "r²SCAN+rVV10 on a slab, with HSE06 for the band edges that are marked so", "program": "dft", "known_error": "In our tests on ten faces, ionisation energies were on average 0.4 eV off in HSE06 and 0.8 in r²SCAN, and up to 1.1 and 1.7 too low (MgO), and seven faces' affinities 0.3 and 0.4 eV off on average, and up to 0.9 and 1.2; the surface energy is untested."}, "notes": ["The cut breaks 4.0 Cd–S (2.54 Å) and 4.0 Cd–Se (2.64 Å) bonds per nm², for the two new faces together.", "The slab is bare and stoichiometric. A learned potential (PET-OMat) chose its cut and starting positions, from which r²SCAN+rVV10 relaxed it, with its middle held. A reconstruction may have been missed.", "The remaining notes are on the crystal's structure and ground state.", "The gap in r²SCAN+rVV10 is typically 20 to 30% too narrow, by our tests."], "structure": {"cell": {"a": 5.976, "c": 11.94}, "sites": [["Cd", "8d", 0.2646, 0.25, 0.125], ["Se", "4a", 0, 0, 0], ["S", "4b", 0, 0, 0.5]], "relaxed_in": "r²SCAN+rVV10", "starting_structure": "a calculated one from the Alexandria database", "slab": {"atoms": 64, "thickness_A": 16.9, "surface_cell": {"a": 5.98, "b": 16.89, "gamma": 90.0}}}, "values": {"surface_energy_J_per_m2": 0.53, "ionisation_energy_eV": 6.14, "electron_affinity_eV": 4.9, "ionisation_energy_hse06_eV": 6.45, "electron_affinity_hse06_eV": 4.66, "gap_at_face_eV": 1.24, "tensile_surface_stress_averaged_over_directions_N_per_m": 0.2, "outer_atoms_move_out_from_slab_middle_A": {"Cd": -0.49, "Se": 0.24, "S": 0.13}}, "ground_state": {"method": "r²SCAN+rVV10", "program": "dft", "energy_above_hull_meV_per_atom": 4, "magnetic_order": "none"}, "run_times": {"this_property": ["The learned potential PET-OMat, first guess at the structure, which DFT may not use (8 atoms): 16 s on 4 vCPUs (Intel Xeon).", "The learned potential PET-OMat, screening and relaxations of candidate slabs, 3 runs (at most 128 atoms): from 46 s (1 face) to 4.0 min (13 faces) on 16 vCPUs, summing to 5.6 min.", "r²SCAN+rVV10 relaxation in a fixed cell, 6 runs (cell with vacuum): from 16 s (24 atoms, 9 k-points, 5 steps) to 55 s (64 atoms, 3 k-points, 5 steps) on 16 vCPUs (Intel Xeon), summing to 3.6 min.", "r²SCAN+rVV10 single point, 6 runs: from 10 s (8 atoms, 80 k-points) to 49 s (24 atoms, 9 k-points, cell with vacuum) on 4 vCPUs, summing to 2.4 min.", "r²SCAN+rVV10 single point, 6 runs (cell with vacuum): from 31 s (40 atoms, 9 k-points) to 66 s (64 atoms, 8 k-points) on 16 vCPUs (Intel Xeon), summing to 4.1 min.", "r²SCAN+rVV10 single point with band energies, 3 runs (cell with vacuum): from 37 s (40 atoms, 9 k-points, bands at 20 k-points) to 3.7 min (64 atoms, 8 k-points, bands at 18 k-points) on 16 vCPUs, summing to 6.0 min.", "r²SCAN+rVV10 single point with band energies, 2 runs (8 atoms, bands at 1 k-point): 6 s (75 k-points) and 7 s (32 k-points) on 4 vCPUs (Intel Xeon).", "HSE06 single point (8 atoms, 75 k-points): 17 s on 16 vCPUs (AMD EPYC).", "HSE06 single point, 3 runs (cell with vacuum): from 35 s (24 atoms, 4 k-points) to 3.2 min (40 atoms, 3 k-points) on 16 vCPUs, summing to 5.5 min.", "Together these used 6.9 vCPU-hours.", "These runs were for 3 cuts of its faces together."]}}